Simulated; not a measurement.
{"formula": "Rb2SnI2Cl2", "space_group": "I4/mmm", "property": "spin–orbit splittings at the band edges", "method": {"name": "r²SCAN with spin–orbit coupling", "program": "dft", "known_error": "In our tests on 11 semiconductors with no atom heavier than tellurium, r²SCAN's split-off energies were typically 5% under the measured ones (in Carrier and Wei, arXiv:cond-mat/0403409), while its gaps are usually too narrow, and its spin splittings have had only one test against measurement (Sakano et al., arXiv:1205.3005)."}, "notes": ["The bands, and so the gap, were made self-consistent with spin–orbit coupling, with no atom moved.", "The crystal has an inversion, which with time reversal keeps every level twofold, so no band's spins are split.", "Coordinates of k are in the reciprocal axes of the conventional cell.", "The remaining notes are on the crystal's structure and ground state.", "The gap of a halide in r²SCAN+rVV10 is typically 25 to 35% too narrow, by our tests.", "With spin–orbit coupling a gap in r²SCAN+rVV10 is usually too narrow, so it needn't be nearer the real one than the gap without."], "structure": {"cell": {"a": 5.48, "c": 18.259}, "sites": [["Rb", "4e", 0, 0, 0.3716], ["Sn", "2a", 0, 0, 0], ["I", "4e", 0, 0, 0.1721], ["Cl", "4c", 0, 0.5, 0]], "relaxed_in": "r²SCAN+rVV10", "starting_structure": "a calculated one, made by putting other elements into a structure from the Materials Project or the Crystallography Open Database and relaxing it with the learned potential PET-OMat"}, "values": {"r²SCAN_gap_without_the_coupling_eV": 1.57, "r²SCAN_gap_with_the_coupling_eV": 1.4, "valence_top_at": "zone-boundary point k = (0.5, 0.5, 0)", "conduction_bottom_at": "zone-boundary point k = (0.5, 0.5, 0)", "valence_spin_splitting_meV": 0, "valence_spin_splitting_coefficient_α_eV_Å": 0, "conduction_spin_splitting_meV": 0, "conduction_spin_splitting_coefficient_α_eV_Å": 0}, "ground_state": {"method": "r²SCAN+rVV10", "program": "dft", "energy_above_hull_meV_per_atom": 32, "magnetic_order": "none"}, "notes_on_the_results": {"notes": ["Without the coupling, neither edge is a threefold level that lies clear of the other bands, so no split-off energy is given."]}, "run_times": {"this_property": ["r²SCAN single point, 2 runs (7 atoms): 6 s (147 k-points) and 7 s (36 k-points) on 4 vCPUs (Intel Xeon).", "r²SCAN single point with band energies, 2 runs (7 atoms, 36 k-points): 11 s (bands at 51 k-points) and 13 s (bands at 16 k-points) on 4 vCPUs (Intel Xeon).", "r²SCAN+SOC single point with band energies (7 atoms, 36 k-points, with a search for the band edges over many further k-points): 12 s on 16 vCPUs (Intel Xeon).", "Together these used 5.7 vCPU-minutes."]}}